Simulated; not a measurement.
{"formula": "Hf4GaC2", "space_group": "Cmcm", "property": "relaxed structure and formation energy", "method": {"name": "r²SCAN", "program": "dft", "known_error": "On alloys and other crystals with few anions or none in our tests, it missed measured formation enthalpies by 0.05 eV per atom and volumes by 1.5% on average. Its competing phases and elements may have used any of our builds. Put on one zero, their energies agreed within 0.13 meV per atom in nine of ten, but about one magnetic run in fifty ended in another state."}, "notes": ["A learned potential took the relaxation's first steps, and DFT finished it. No distortion of lower symmetry was looked for, except any that an order of spins or orbitals brings, so the crystal may be unstable against one.", "The values with spin–orbit coupling rest on a further run, with no atom moved. All the others leave it out.", "The hull is built from a list of measured and predicted phases of these elements, in the same method. Most of those were relaxed by a learned potential and then loosely by DFT, which in a few left the potential's cell as it was.", "In our tests the cohesive energies of 22 transition metals missed by 0.4 eV per atom on average, and a compound carries its elements' errors in proportion.", "The states at the Fermi level are averaged over about 0.1 eV.", "A label such as Hf1 counts that element's sites, in the structure's order.", "Our list of phases has no other structure of this formula, so none was compared."], "structure": {"cell": {"a": 3.371, "b": 11.184, "c": 11.676}, "sites": [["Hf", "4a", 0, 0, 0], ["Hf", "4c", 0, 0.4223, 0.25], ["Hf", "8f", 0, 0.2616, 0.6074], ["Ga", "4c", 0, 0.1097, 0.25], ["C", "8f", 0, 0.3642, 0.0597]], "relaxed_in": "r²SCAN", "before_relaxation": {"source": "a calculated one from the Alexandria database", "space_group": "Cmcm", "cell": {"a": 3.378, "b": 11.242, "c": 11.727}, "sites": [["Hf", "4a", 0, 0, 0], ["Hf", "4c", 0, 0.4217, 0.25], ["Hf", "8f", 0, 0.2613, 0.6067], ["Ga", "4c", 0, 0.1094, 0.25], ["C", "8f", 0, 0.3644, 0.0599]]}}, "values": {"formation_energy_eV_per_atom": -0.832, "energy_above_hull_meV_per_atom": 35, "cohesive_energy_eV_per_atom": 7.05, "band_gap_eV": 0.0, "states_at_fermi_level_per_eV_per_atom": 0.41, "unenhanced_sommerfeld_coefficient_mJ_per_K2_per_mol_of_atoms": 0.97, "density_g_per_cm3": 12.19, "volume_Å3_per_atom": 15.72, "magnetic_order": "none", "formation_energy_with_spin_orbit_eV_per_atom": -0.834, "band_gap_with_spin_orbit_eV": 0.0, "states_at_fermi_level_with_spin_orbit_per_eV_per_atom": 0.42, "dimensions_of_bonding": 3, "is_polar": false, "nearest_neighbours_Å": {"Hf–C": 2.26, "Hf–Ga": 2.69}, "neighbours": {"Hf1": "4 C at 2.37 Å, 2 Ga at 3.17 Å and 12 Hf at 3.18 to 3.48 Å", "Hf2": "2 C at 2.31 Å (147° apart), 2 Ga at 2.69 Å and 10 Hf (4 at 3.14, 2 at 3.37 and 4 at 3.48 Å)", "Hf3": "3 C (1 at 2.26 and 2 at 2.27 Å), 2 Ga at 2.77 Å and 10 Hf at 3.03 to 3.39 Å", "Ga": "8 Hf (2 at 2.69, 4 at 2.77 and 2 at 3.17 Å)", "C": "6 Hf at 2.26 to 2.37 Å [CHf₆ octahedron, angles 84 to 96°]"}, "shortest_distances_of_other_pairs_Å": {"Ga–Ga": 3.37}, "lowest_mixture_of_other_formulas": [{"formula": "Hf3GaC", "space_group": "Cmcm", "share_of_atoms": 0.595, "formation_energy_eV_per_atom": -0.771, "structure_is_from": "Alexandria"}, {"formula": "Hf6C5", "space_group": "C2/m", "share_of_atoms": 0.262, "formation_energy_eV_per_atom": -1.04, "structure_is_from": "Alexandria"}, {"formula": "Hf3GaC2", "space_group": "P6_3/mmc", "share_of_atoms": 0.143, "formation_energy_eV_per_atom": -0.954, "structure_is_from": "Alexandria"}], "energy_above_that_mixture_meV_per_atom": 35}, "notes_on_the_results": {"notes": ["Through its 4 C, Hf1 shares edges with 4 Hf, and corners with 12 Hf (Hf–C–Hf 94 to 176°). Through its 2 C, Hf2 shares corners with 10 Hf (Hf–C–Hf 86 to 166°). Through its 3 C, Hf3 shares edges with 3 Hf, and corners with 9 Hf (Hf–C–Hf 86 to 176°). That count leaves out Ga.", "The formation energy is relative to hcp Hf, α-Ga and graphite.", "No lower state came from starting with parallel spins."]}, "run_times": {"relaxation_and_ground_state": ["The learned potential PET-MAD, first guess at the structure, which DFT may not use (14 atoms): 11 s on 4 vCPUs (Intel Xeon).", "r²SCAN single point, 4 runs (14 atoms): from 14 s (48 k-points, spin-polarised) to 53 s (225 k-points, spin-polarised, light settings) on 4 vCPUs, summing to 2.6 min.", "r²SCAN single point (14 atoms, 225 k-points, spin-polarised, light settings): 11 s on 16 vCPUs (Intel Xeon).", "r²SCAN relaxation (14 atoms, 192 k-points, 5 steps): 27 s on 4 vCPUs (Intel Xeon 6975P-C).", "r²SCAN single point with band energies (14 atoms, 192 k-points, bands at 206 k-points): 48 s on 4 vCPUs (Intel Xeon 6975P-C).", "r²SCAN single point with density of states (14 atoms, 96 k-points, 768-point k-mesh for the density of states): 43 s on 4 vCPUs (Intel Xeon 6975P-C).", "r²SCAN+SOC single point with density of states (14 atoms, 96 k-points, 768-point k-mesh for the density of states): 51 s on 16 vCPUs (AMD EPYC).", "Together these used 35 vCPU-minutes."]}}